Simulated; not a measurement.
{"formula": "NaVO3", "space_group": "C2/c", "property": "dielectric response", "method": {"name": "r²SCAN perturbation theory, at 0 K", "program": "dft", "known_error": "In our tests against measurements, in r²SCAN, electronic permittivities under 5, in transition metals' compounds, were typically 10% off (4 crystals), and static ones under 20 were 4% off (85, mostly measured at room temperature)."}, "notes": ["The indices and the reflectance, at normal incidence, hold well below the gap and above the vibrations, and the polarisability is by Clausius and Mossotti's relation. A single permittivity is a mean over directions, and the single index and the reflectance follow from the mean electronic permittivity. The principal indices are listed lowest first, and the birefringence is their spread.", "Tensors have x along a and y in the plane of a and b, and a Born tensor is that of the atom at its site's listed position, with a row for each direction of the field. An element's sites are numbered in the structure's order.", "The listed frequencies are harmonic, at Γ and transverse, with each degenerate set given once. Stability away from Γ wasn't calculated.", "The remaining notes are on the crystal's structure and ground state.", "A measured crystal that otherwise matches it is reported with a distortion to a lower symmetry, which the calculated one lacks.", "In a chromate or an alkali metal's vanadate, the gap in r²SCAN can be too wide, as four were by 15 to 23% in our tests."], "values": {"static_permittivity": 6.61, "electronic_permittivity": 3.17, "ionic_permittivity": 3.44, "refractive_index": 1.78, "principal_refractive_indices": [1.686, 1.749, 1.897], "birefringence": 0.211, "reflectance_below_the_gap": 0.079, "electronic_polarisability_Å3_per_formula_unit": 6.93, "static_permittivity_tensor": [[5.98, 0, -0.62], [0, 5.78, 0], [-0.62, 0, 8.07]], "electronic_permittivity_tensor": [[2.9, 0, -0.2], [0, 3.06, 0], [-0.2, 0, 3.54]], "born_charges_e": [{"site": "Na1", "mean": 1.26, "tensor": [[1.42, 0, 0.19], [0, 1.27, 0], [0.18, 0, 1.1]]}, {"site": "Na2", "mean": 1.15, "tensor": [[1.33, 0, 0.16], [0, 1.05, 0], [0.14, 0, 1.07]]}, {"site": "V", "mean": 3.72, "tensor": [[3.0, 0.25, -0.61], [-0.39, 3.34, -0.03], [-0.6, 0.13, 4.81]]}, {"site": "O1", "mean": -1.36, "tensor": [[-2.21, 0.07, -0.49], [0.35, -0.82, 0.18], [-0.54, 0.03, -1.06]]}, {"site": "O2", "mean": -1.38, "tensor": [[-0.96, -0.7, -0.11], [-0.59, -2.21, -0.35], [-0.1, -0.31, -0.97]]}, {"site": "O3", "mean": -2.18, "tensor": [[-1.21, 0.65, 1.04], [0.52, -1.48, -1.36], [1.08, -1.86, -3.86]]}], "infrared_active_frequencies_cm-1": [78, 91, 111, 157, 171, 183, 191, 195, 212, 216, 243, 250, 256, 284, 342, 344, 355, 365, 383, 485, 554, 674, 838, 938, 943, 976, 993], "permittivity_that_each_adds": [0.01, 0.22, 0.12, 0.1, 0.21, 0.14, 0.01, 0.51, 0.06, 0.11, 0.16, 0.0, 0.08, 0.03, 0.22, 0.01, 0.0, 0.01, 0.04, 0.02, 0.0, 0.95, 0.19, 0.16, 0.0, 0.06, 0.0], "other_optical_frequencies_cm-1": [61, 70, 93, 94, 105, 111, 129, 162, 174, 191, 214, 227, 231, 249, 252, 260, 264, 321, 349, 367, 387, 390, 517, 558, 677, 861, 936, 938, 967, 993], "highest_polar_longitudinal_frequency_cm-1": 1027}, "measured": ["Measured on NaVO3 (β, metamunirite, Pnma): refractive index 1.78 (at 589 nm, least principal value).", "Measured: static permittivity 17 (single crystal, along c).", "Measured: static permittivity 17 (α, single crystal, along Z)."], "structure": {"cell": {"a": 10.615, "b": 9.424, "c": 5.877, "beta": 109.62}, "sites": [["Na", "4e", 0, 0.088, 0.25], ["Na", "4e", 0, 0.7159, 0.25], ["V", "8f", 0.2078, 0.4102, 0.2327], ["O", "8f", 0.1276, 0.1001, 0.6662], ["O", "8f", 0.1434, 0.2513, 0.1738], ["O", "8f", 0.1476, 0.4967, 0.4498]], "relaxed_in": "r²SCAN", "starting_structure": "a measured one from the Crystallography Open Database"}, "ground_state": {"method": "r²SCAN", "program": "dft", "energy_above_hull_meV_per_atom": 0, "magnetic_order": "none"}, "notes_on_the_results": {"notes": ["Of the 3.44 that the ions add to the mean permittivity, 0.95 comes from the vibration at 674 cm⁻¹ (kinetic energy 81% O and 19% V) and 0.51 from that at 195 cm⁻¹ (74% Na and 17% O). The lowest vibration that adds 0.1 or more is at 91 cm⁻¹ (68% O, 17% V and 15% Na), and adds 0.22. The polar vibrations' mean frequency, weighted by what each adds and taken over inverse squares, is 209 cm⁻¹.", "The lowest optical vibration's kinetic energy is 48% V and 47% O, and the highest one's 78% O and 22% V.", "The structure's symmetry forbids piezoelectricity.", "The remaining notes are on the crystal's structure and ground state.", "The crystal's relaxation began in space group Cc with 20 atoms in the primitive cell, and ended within 0.03 Å of the higher symmetry of space group C2/c."]}, "run_times": {"this_property": ["r²SCAN DFPT Γ-point phonons, permittivity and Born charges with their ground state (20 atoms, 36 k-points, further k-points of its own for the field's response): 36 s on 16 vCPUs (AMD EPYC)."]}}